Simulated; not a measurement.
{"step": "TiHF3* + H* → TiF3* + H2*", "face": "γ-TiAl(110)", "about": "Part of a network of reactions for the thermal atomic layer deposition of TiAl on itself. The slab was cut from the crystal at rev-vdW-DF2's lattice (a = 2.808, c = 4.064 Å), and is 8.4 Å thick, with its lowest 57% of atoms held and Al outermost. Its indices are those of the usual four-atom cell, whose a is √2 times that one. In rev-vdW-DF2 it had the lowest surface energy, by only 1 to 3%, of 8 endings of 5 low-index faces that aren't polar, each in its smallest cell, at chemical potentials midway between those of the film's equilibria with its two neighbouring solids. In rev-vdW-DF2's tests of this slab with Cl, CO and an adatom, a finer k-mesh than the energies' moved an energy of adsorption by up to 0.02 eV (1.3%), a wider cell (where the site was the same) by 0.02 eV (1.4%), and more held layers by 0.09 eV (6.0%), where the percentages are of those energies' mean size. The film is taken to be this form of the crystal, though it may grow in another, or be amorphous. The clean slab has no moment in rev-vdW-DF2, but r²SCAN+rVV10 has a magnetic state that is 5 meV an atom lower, which isn't used.", "method": "Plane-wave PAW DFT in our DFT code. rev-vdW-DF2 made the structures and vibrations, from starts that learned potentials proposed, and r²SCAN+rVV10, optB88-vdW and RPBE are single points on those structures. optB88-vdW is close kin to rev-vdW-DF2, so their agreement shows little, and RPBE has no dispersion, so it binds large fragments too weakly. A star marks what is adsorbed. Each fragment is alone in its cell on a clean face, where a film that grows is crowded and rough. Energies are electronic, with no zero-point energy unless they say so. The slab is Al48Ti36, with its lowest 48 atoms held, in a cell of 1.37 nm² by 27.5 Å, with a dipole correction. Its k-mesh is 2×2 shifted for structures and 3×3 for energies, which are extrapolated from a Gaussian smearing of 0.2 eV. Each energy had a search for lower electronic states. rev-vdW-DF2's also tested for a magnet, and the other methods have spin only where it found one. Wavenumbers are with the slab held still, so by the reduced mass the stretch of a bond to one of its atoms is too low, by up to about half where that atom is much the lighter. Reactants and products are each at their lowest found, and apart, from runs that aren't among those timed here. For a metal complex that any cycle doses, a whole silane, H2, O2, O3 and N2O, that is only among the forms in which it lands from the gas. Atoms count as bonded within 1.22 times the sum of their covalent radii plus 0.1 Å, and hollows of different stacking aren't told apart.", "search": "The learned potential PET-MAD began 36 scans and 80 guesses with the bonds half made, and refined the lowest, which it also tried at 24 other places. Another learned potential climbed from 32 copies of the lowest tops. DFT tried 1 of the lowest paths, and a lower one may exist. Moves between sites and conformers are taken to be faster than the step. One calculator jumped between all these structures, which is the likely cause of any warning on its trajectory's energy.", "known_errors": ["Against 15 barriers of small molecules on Ru, Rh, Ir and NiAl, derived from measurements (three are those of functionals that match molecular beams, one of them RPBE), the mean absolute error was 0.41 eV (46% of the mean size) in rev-vdW-DF2, 0.50 (55%) in r²SCAN+rVV10, 0.35 (39%) in optB88-vdW and 0.16 (18%) in RPBE. On average rev-vdW-DF2 put the 7 from the gas 0.56 eV (77%) too low, the 5 splittings on the surface 0.29 eV (31%) too low and the 3 recombinations 0.28 eV (22%) too high. In rev-vdW-DF2, 29 differences between them of over 0.2 eV (0.87 on average) were 58% off, and 86% had the right sign. So rev-vdW-DF2 missed our pass mark (0.2 eV and 25%, with differences under 50% off and 85% right in sign). RPBE met it. Trends between faces are barely tested. No measured case had a halogen, a precursor or a large ligand, or was on Mo or a silicide.", "In all 26 whole reactions that were checked against tabulated enthalpies (of metal halides, carbonyls and RuO₄), all four methods put the way from the gaseous precursor to the film too far uphill, by a mean 1.6 to 1.9 eV a molecule (47% to 57% of the mean size). Their spread doesn't show this error, and how it's shared among the steps is unknown.", "A random 162 steps were searched again on PET-MAD alone, about three times as hard and from another seed. In rev-vdW-DF2 its top was over 0.1 eV lower (about 14% of a typical barrier) in 24, and that much higher in 11. Only 10 of the lower ones were converged saddles that lead to the products, and those were at most 0.5 eV lower.", "As a test of the program alone, VASP made r²SCAN+rVV10 single points on the same structures for 1099 steps of smaller fragments without spin. Its barriers differed from our DFT code's by a mean 0.004 eV (0.6% of their mean size), and by at most 0.03."], "outcome": "The top is a saddle that was converged on DFT's forces, with a negative curvature along its mode. DFT relaxations from its two sides gave the structures before and after it. Those could stop at 0.05 eV/Å, so either may be a shelf and no true minimum. It's the highest point of a path of several stages, not all of which DFT followed.", "top_above_the_reactants_eV": {"rev-vdW-DF2": 1.37, "r²SCAN+rVV10": 1.41, "optB88-vdW": 1.37, "RPBE": 1.26, "range": "0.15 eV, 11% of their mean size (0.04 eV without RPBE)"}, "reaction_energy_eV": {"rev-vdW-DF2": 1.17, "r²SCAN+rVV10": 1.36, "optB88-vdW": 1.17, "RPBE": 0.92, "range": "0.44 eV, 38% of their mean size (0.19 eV without RPBE)", "signs": "agree"}, "rates": {"about": "By transition-state theory, at kT/h over the highest in free energy of the top and the two sides, with no tunnelling, diffusion or count of equivalent paths. Where two fragments meet, a constant is per site, and is to be multiplied by both coverages. The adsorbate's atoms vibrate harmonically on a rigid slab, with imaginary modes and those under 50 cm⁻¹ raised to that, which understates the entropy of what is loosely bound.", "°C": [200, 300, 400], "forward": {"rev-vdW-DF2_zero_point_change_to_the_top_eV": -0.07, "rev-vdW-DF2_prefactor_over_the_top_at_300_°C_per_s": "1.9e+13", "log10_rate_constant_per_s": {"rev-vdW-DF2": [-0.7, 1.8, 3.6], "r²SCAN+rVV10": [-1.1, 1.5, 3.3], "optB88-vdW": [-0.7, 1.8, 3.6], "RPBE": [0.5, 2.8, 4.4], "range": [1.6, 1.3, 1.1], "range_without_RPBE": [0.4, 0.3, 0.3]}}, "backward": {"rev-vdW-DF2_zero_point_change_to_the_top_eV": 0.01, "rev-vdW-DF2_prefactor_over_the_top_at_300_°C_per_s": "1.1e+10", "log10_rate_constant_per_s": {"rev-vdW-DF2": [8.0, 8.2, 8.3], "r²SCAN+rVV10": [9.5, 9.4, 9.4], "optB88-vdW": [8.0, 8.2, 8.3], "RPBE": [6.4, 6.9, 7.2], "range": [3.1, 2.5, 2.2], "range_without_RPBE": [1.5, 1.2, 1.1]}}}, "in_rev-vdW-DF2": {"apart": {"TiHF3*": "Ti to 4 Al and 1 Ti; F to 1 Al (×3); H to 1 Al", "H*": "H to 1 Al and 2 Ti", "TiF3*": "Ti to 4 Al and 1 Ti; F to 1 Al (×3)", "H2*": "no bond to the slab"}, "along_the_path": {"before": {"eV_against_the_top_on_the_structures_mesh": -0.02, "parting_Ti1–H5_Å": 1.71, "forming_H5–H6_Å": 1.58, "bonded": "Ti to 4 Al and 1 Ti; F to 1 Al (×3); H to 1 Al"}, "top": {"eV_against_the_top_on_the_structures_mesh": 0.0, "parting_Ti1–H5_Å": 1.74, "forming_H5–H6_Å": 1.25, "bonded": "Ti to 4 Al and 1 Ti; F to 1 Al (×3); H to 1 Al"}, "after": {"eV_against_the_top_on_the_structures_mesh": -0.22, "parting_Ti1–H5_Å": 2.22, "forming_H5–H6_Å": 0.78, "bonded": "Ti to 4 Al and 1 Ti; F to 1 Al (×3)"}}, "at_the_top": {"bonds_to_the_slab_Å": {"Ti1–Al(s)": [2.76, 2.87, 2.9, 3.03], "Ti1–Ti(s)": [2.89], "F2–Al(s)": [1.86], "F3–Al(s)": [1.83], "F4–Al(s)": [1.85], "H6–Al(s)": [1.85]}, "own_bonds_Å": {"Ti1–F2": 2.0, "Ti1–F3": 2.05, "Ti1–F4": 2.0, "Ti1–H5": 1.74, "Ti1–H6": 1.83}, "bader_charge_e": -1.88, "bader_charges_e": {"Ti1": 1.47, "F2": -0.85, "F3": -0.87, "F4": -0.86, "H5": -0.26, "H6": -0.52}, "work_function_eV": {"clean": 4.29, "with_it": 4.67}, "d_band_centre_of_the_bonded_atoms_when_clean_eV": 1.13, "largest_move_of_a_slab_atom_Å": 0.15, "wavenumbers_cm-1": "566i 116 124 138 178 181 214 299 311 348 380 411 447 514 707 790 1387 1575", "structure_Å": "Ti1 0.00 0.00 1.58; F2 1.37 -1.42 1.91; F3 -1.44 -1.44 1.84; F4 -1.56 1.22 1.88; H5 0.76 0.84 2.89; H6 1.38 1.18 1.85; Ti(s) -0.10 -0.15 -1.30; Al(s) 1.91 -1.59 0.15; Al(s) -2.12 -1.62 0.14; Al(s) 1.95 1.27 0.10; Al(s) -2.15 1.28 0.13"}}, "doubts": ["Some of these results are doubtful; see the notes after them."], "notes_on_the_results": {"doubts": ["TiF3* has a moment, but r²SCAN+rVV10 would make the whole slab a magnet. So that method ran without spin, and its energy includes rev-vdW-DF2's change with spin, of -0.01 eV.", "TiF3* has a moment in RPBE that differs from rev-vdW-DF2's by over 2 μB, so that energy may include the slab's own magnetism."]}, "run_times": ["a search for a fragment's poses with the learned potential PET-MAD (89 atoms): 534 s on 16 vCPUs (Intel Xeon).", "a search for a step's saddles with the learned potential PET-MAD (90 atoms): 3,345 s on 16 vCPUs (Intel Xeon).", "rev-vdW-DF2 search for a saddle and its ends in our DFT code, with the learned potential PET-MAD choosing the steps (90 atoms): 432 s on 16 vCPUs (AMD EPYC).", "rev-vdW-DF2 relaxation of a slab in our DFT code (84 atoms): 24 s on 16 vCPUs (AMD EPYC).", "rev-vdW-DF2 single point on a slab in our DFT code, with a search for lower electronic states, 3 runs (84 to 90 atoms): 22 to 437 s each on 16 vCPUs (AMD EPYC).", "r²SCAN+rVV10 single point on a slab in our DFT code, with a search for lower electronic states, 2 runs (84 to 90 atoms): 122 to 341 s each on 16 vCPUs (AMD EPYC, Intel Xeon).", "optB88-vdW single point on a slab in our DFT code, with a search for lower electronic states, 2 runs (84 to 90 atoms): 37 to 56 s each on 16 vCPUs (AMD EPYC).", "RPBE single point on a slab in our DFT code, with a search for lower electronic states, 2 runs (84 to 90 atoms): 27 to 34 s each on 16 vCPUs (AMD EPYC).", "searches for saddles and their ends with a learned potential, and not DFT (90 atoms): 22 s on one shared H100.", "rev-vdW-DF2 force constants of an adsorbate by finite differences in our DFT code (90 atoms): 821 s on 16 vCPUs (Intel Xeon)."]}